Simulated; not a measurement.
{"formula": "Ag2SeO3", "space_group": "P2_1/c", "property": "relaxed structure and formation energy", "method": {"name": "r²SCAN", "program": "dft", "known_error": "On oxides and halides in our tests, it missed measured formation enthalpies by 0.07 eV per atom and volumes by 1% on average. Its competing phases and elements may have used any of our builds. Put on one zero, their energies agreed within 0.13 meV per atom in nine of ten, but about one magnetic run in fifty ended in another state."}, "notes": ["The hull is built from a list of measured and predicted phases of these elements, in the same method. Most of those were relaxed by a learned potential and then loosely by DFT, which in a few left the potential's cell as it was.", "In our tests the cohesive energies of 22 transition metals missed by 0.4 eV per atom on average, and a compound carries its elements' errors in proportion.", "A label such as Ag1 counts that element's sites, in the structure's order.", "The formation energy is relative to fcc Ag, trigonal Se and O₂ molecules.", "Our list of phases has no other structure of this formula, so none was compared.", "r²SCAN puts Cu's and Ag's filled d levels too high, so such a compound's gap is typically 0.8 to 1.5 eV too narrow, and can close."], "structure": {"cell": {"a": 4.823, "b": 10.358, "c": 6.982, "beta": 90.37}, "sites": [["Ag", "4e", 0.2227, 0.2493, 0.4034], ["Ag", "4e", 0.2303, 0.5846, 0.3729], ["Se", "4e", 0.2507, 0.5925, 0.8426], ["O", "4e", 0.1041, 0.1066, 0.6442], ["O", "4e", 0.273, 0.0344, 0.1869], ["O", "4e", 0.3118, 0.7188, 0.6885]], "relaxed_in": "r²SCAN", "before_relaxation": {"source": "a measured one from the Crystallography Open Database", "space_group": "P2_1/c", "cell": {"a": 4.854, "b": 10.332, "c": 6.956, "beta": 91.13}, "sites": [["Ag", "4e", 0.2384, 0.2481, 0.4084], ["Ag", "4e", 0.2474, 0.5837, 0.3643], ["Se", "4e", 0.2398, 0.5917, 0.8358], ["O", "4e", 0.1109, 0.1052, 0.6495], ["O", "4e", 0.2623, 0.0371, 0.1864], ["O", "4e", 0.2965, 0.7129, 0.677]]}}, "values": {"formation_energy_eV_per_atom": -0.561, "energy_above_hull_meV_per_atom": 0, "cohesive_energy_eV_per_atom": 3.36, "band_gap_eV": 2.22, "gap_is_direct": false, "least_direct_gap_eV": 2.28, "density_g_per_cm3": 6.53, "volume_Å3_per_atom": 14.53, "magnetic_order": "none", "dimensions_of_bonding": 3, "is_polar": false, "nearest_neighbours_Å": {"Se–O": 1.71, "Ag–O": 2.31}, "neighbours": {"Ag1": "6 O at 2.31 to 3.00 Å and 1 Ag at 3.20 Å", "Ag2": "6 O at 2.44 to 2.63 Å and 1 Ag at 3.20 Å", "Se": "3 O (1 at 1.71 and 2 at 1.72 Å) [SeO₃ trigonal pyramid]", "O1": "1 Se at 1.72 Å and 3 Ag (1 at 2.31, 1 at 2.41 and 1 at 2.61 Å)", "O2": "1 Se at 1.71 Å and 5 Ag at 2.49 to 3.00 Å", "O3": "1 Se at 1.72 Å and 4 Ag at 2.36 to 2.67 Å"}, "shortest_distances_of_other_pairs_Å": {"Ag–Se": 3.28}, "lowest_mixture_of_other_formulas": [{"formula": "Ag2SeO4", "space_group": "Fddd", "share_of_atoms": 0.583, "formation_energy_eV_per_atom": -0.54, "structure_is_from": "the Materials Project"}, {"formula": "SeO2", "space_group": "P4_2/mbc", "share_of_atoms": 0.25, "formation_energy_eV_per_atom": -0.705, "structure_is_from": "the Materials Project"}, {"formula": "Ag", "share_of_atoms": 0.167}], "energy_above_that_mixture_meV_per_atom": -70}, "measured": ["The calculation began from the structure of COD 1509694 (doi:10.3891/acta.chem.scand.48-0857).", "Measured: band gap 3.72 eV (powder, diffuse reflectance).", "Measured: density 5.93 g/cm³ (298 K).", "Measured: formation enthalpy -87.3 kcal/mol (298 K).", "Measured: formation enthalpy -365 kJ/mol.", "Measured: volume 14.53 Å³/atom (diffraction)."], "notes_on_the_results": {"notes": ["DFT reaches this structure both by itself and after a learned potential has taken the relaxation's first steps. No distortion of lower symmetry was looked for, except any that an order of spins or orbitals brings, so the crystal may be unstable against one.", "Through its 6 O, Ag1 shares edges with 7 Ag and 1 Se, and corners with 4 Ag (Ag–O–Ag 147 to 152°) and 4 Se. Through its 6 O, Ag2 shares edges with 7 Ag and 2 Se, and corners with 6 Ag (Ag–O–Ag 149 to 152°) and 2 Se. Through its 3 O, Se shares edges with 3 Ag, and corners with 6 Ag.", "No moments survive from a start with parallel spins.", "The band gap is indirect, from a point near k = (0.47, 0.28, 0.29) to Γ. The least direct gap lies at Γ. Here k is in the reciprocal axes of the conventional cell."]}, "run_times": {"relaxation_and_ground_state": ["The learned potential PET-MAD, first guess at the structure, which DFT may not use (24 atoms): 13 s on 4 vCPUs (AMD EPYC).", "r²SCAN single point, 3 runs (24 atoms): from 13 s (36 k-points, spin-polarised) to 15 s (120 k-points) on 16 vCPUs (AMD EPYC), summing to 43 s.", "r²SCAN relaxation, 2 runs (24 atoms): 11 s (16 k-points, 6 steps) and 22 s (36 k-points, 8 steps) on 16 vCPUs (AMD EPYC).", "r²SCAN single point with band energies, 2 runs (24 atoms, 36 k-points): 11 s (bands at 32 k-points) and 14 s (bands at 75 k-points) on 16 vCPUs (AMD EPYC).", "r²SCAN single point with band energies (24 atoms, 36 k-points, bands at 9 k-points): 19 s on 4 vCPUs (AMD EPYC).", "Together these used 29 vCPU-minutes."]}}